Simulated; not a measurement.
{"series": "Loss of an alkene from OtBu in Hf(OtBu)3Z, in the gas", "what_changes": "the ligand Z, which stays", "about": "These values are gathered from the members' own records, and the series may have further members that aren't given here. A pair of members is compared in the methods that have both. The methods disagree on it if two put it in opposite orders, each by more than any stated margin, and it's otherwise too close to tell if one is within that margin. Signs are counted likewise. A percentage is null where the mean size is within the margin. Agreement between methods doesn't show that they're right.", "quantities": [{"quantity": "the reaction's enthalpy at 298 K, in kJ/mol", "methods_and_checks": ["Single points, in Gaussian bases, on PBE0-D3(BJ) structures, with shared vibrational and spin–orbit terms. CCSD(T) is in a triple-zeta basis, with MP2's correction to quadruple zeta. A member may never have been made. The check that follows covers only the members that are marked as within it. On 16 measured enthalpies of reductive elimination (of H2, CH4, SiH4 or a halogen, mostly from groups 13 and 14), ωB97M-V is off by a mean of 11 kJ/mol (3.7%), and passes the marks that were set beforehand."], "members": [{"member": "HfCp(OtBu)3 (Z = Cp)", "ωB97M-V": 74.4, "PBE0-D3(BJ)": 78.7, "r²SCAN-D4": 74.0, "ωB97M(2)": 79.0}, {"member": "Hf(MeCp)(OtBu)3 (Z = MeCp, methylcyclopentadienyl)", "ωB97M-V": 76.1, "PBE0-D3(BJ)": 80.3, "r²SCAN-D4": 75.6, "ωB97M(2)": 80.8}, {"member": "Hf(OtBu)4 (Z = OtBu, tert-butoxo)", "ωB97M-V": 72.7, "PBE0-D3(BJ)": 78.1, "r²SCAN-D4": 74.5, "ωB97M(2)": 78.2}], "agreement": {"margin": 4.0, "all methods": {"on_each_member's_sign": {"agree": 3, "disagree": 0}, "on_each_pair's_order": {"agree": 0, "disagree": 0, "too_close_to_tell": 3}}, "PBE0-D3(BJ) against ωB97M-V": {"on_each_member's_sign": {"agree": 3, "disagree": 0}, "on_each_pair's_order": {"agree": 0, "disagree": 0, "too_close_to_tell": 3}, "mean_difference": 4.63, "mean_absolute_difference_as_percent_of_the_mean_size": 6.2, "mean_absolute_difference_in_changes_between_members_as_percent_of_their_mean_size": null}, "r²SCAN-D4 against ωB97M-V": {"on_each_member's_sign": {"agree": 3, "disagree": 0}, "on_each_pair's_order": {"agree": 0, "disagree": 0, "too_close_to_tell": 3}, "mean_difference": 0.3, "mean_absolute_difference_as_percent_of_the_mean_size": 1.2, "mean_absolute_difference_in_changes_between_members_as_percent_of_their_mean_size": null}, "ωB97M(2) against ωB97M-V": {"on_each_member's_sign": {"agree": 3, "disagree": 0}, "on_each_pair's_order": {"agree": 0, "disagree": 0, "too_close_to_tell": 3}, "mean_difference": 4.93, "mean_absolute_difference_as_percent_of_the_mean_size": 6.6, "mean_absolute_difference_in_changes_between_members_as_percent_of_their_mean_size": null}}}, {"quantity": "the saddle point's enthalpy over the separate reactants at 298 K, in kJ/mol", "methods_and_checks": ["Single points, in Gaussian bases, on PBE0-D3(BJ) structures, with shared vibrational and spin–orbit terms. CCSD(T) is in a triple-zeta basis, with MP2's correction to quadruple zeta. A member may never have been made. The check that follows covers only the members that are marked as within it. A check on 9 measured activation energies (of β-hydride elimination from alkyls of B, Al and Ga, and of the decay of SiH4, Si2H6 and GeH4) missed its marks, as only 5 gave a saddle in PBE0. With ωB97M-V added for such saddles, 9 of the same cases give one, and ωB97M-V is off by a mean of 10 kJ/mol (6.3%), and most on Si2H6, whose saddle lies under its products. Its changes between like molecules are 83% off, and too few are clear for a verdict."], "members": [{"member": "HfCp(OtBu)3 (Z = Cp)", "ωB97M-V": 248.2, "PBE0-D3(BJ)": 242.2, "r²SCAN-D4": 222.8, "ωB97M(2)": 247.5}, {"member": "Hf(MeCp)(OtBu)3 (Z = MeCp, methylcyclopentadienyl)", "ωB97M-V": 251.8, "PBE0-D3(BJ)": 245.9, "r²SCAN-D4": 226.8, "ωB97M(2)": 251.4}, {"member": "Hf(OtBu)4 (Z = OtBu, tert-butoxo)", "ωB97M-V": 251.5, "PBE0-D3(BJ)": 246.0, "r²SCAN-D4": 226.6, "ωB97M(2)": 252.1}], "agreement": {"margin": 4.0, "all methods": {"on_each_member's_sign": {"agree": 3, "disagree": 0}, "on_each_pair's_order": {"agree": 0, "disagree": 0, "too_close_to_tell": 3}}, "PBE0-D3(BJ) against ωB97M-V": {"on_each_member's_sign": {"agree": 3, "disagree": 0}, "on_each_pair's_order": {"agree": 0, "disagree": 0, "too_close_to_tell": 3}, "mean_difference": -5.8, "mean_absolute_difference_as_percent_of_the_mean_size": 2.3, "mean_absolute_difference_in_changes_between_members_as_percent_of_their_mean_size": null}, "r²SCAN-D4 against ωB97M-V": {"on_each_member's_sign": {"agree": 3, "disagree": 0}, "on_each_pair's_order": {"agree": 0, "disagree": 0, "too_close_to_tell": 3}, "mean_difference": -25.1, "mean_absolute_difference_as_percent_of_the_mean_size": 10.0, "mean_absolute_difference_in_changes_between_members_as_percent_of_their_mean_size": null}, "ωB97M(2) against ωB97M-V": {"on_each_member's_sign": {"agree": 3, "disagree": 0}, "on_each_pair's_order": {"agree": 0, "disagree": 0, "too_close_to_tell": 3}, "mean_difference": -0.167, "mean_absolute_difference_as_percent_of_the_mean_size": 0.2, "mean_absolute_difference_in_changes_between_members_as_percent_of_their_mean_size": null}}}]}